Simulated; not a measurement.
{"formula": "C12H14O4S3", "space_group": "P-1", "property": "refractive index and optical absorption", "method": {"name": "r²SCAN+rVV10 by independent particles, moved to HSE06's gap, without excitons, local fields, phonons or spin–orbit coupling", "program": "dft", "known_error": "In our tests on three crystals of molecules or rare-gas atoms the refractive index was 6 to 9% too high, partly because their relaxed cells are denser than the measured ones."}, "notes": ["Local fields, which are strong in a molecule or a molecular ion, would lower the index most along its bonds, and can halve the birefringence, though they hardly changed a carbonate's.", "The onsets rest on HSE06's gap, which is too narrow in such crystals, and leave out excitons, which lower a real edge and so take back much of that error, or reverse it. In our two tests, that gap lay 0.3 and 0.4 eV above the measured edge of absorption.", "Coordinates of k are in the reciprocal axes of the conventional cell.", "The remaining notes are on the crystal's structure and ground state.", "In a crystal of molecules, the gap in r²SCAN+rVV10 was typically 35 to 45% narrower than by G₀W₀ in our tests."], "structure": {"cell": {"a": 7.171, "b": 8.544, "c": 11.456, "alpha": 83.34, "beta": 90.24, "gamma": 68.6}, "sites": [["C", "2i", 0.0379, 0.0314, 0.1547], ["C", "2i", 0.1648, 0.0228, 0.2631], ["C", "2i", 0.177, 0.293, 0.7253], ["C", "2i", 0.2112, 0.5493, 0.598], ["C", "2i", 0.2021, 0.1285, 0.7126], ["C", "2i", 0.2157, 0.3829, 0.6202], ["C", "2i", 0.2505, 0.6078, 0.4871], ["C", "2i", 0.266, 0.2794, 0.5281], ["C", "2i", 0.2944, 0.5052, 0.3963], ["C", "2i", 0.3047, 0.3395, 0.416], ["C", "2i", 0.3149, 0.3312, 0.9482], ["C", "2i", 0.4786, 0.3783, 0.8883], ["H", "2i", 0.0112, 0.1476, 0.0944], ["H", "2i", 0.0922, 0.1291, 0.3122], ["H", "2i", 0.1016, 0.9226, 0.1068], ["H", "2i", 0.1962, 0.9042, 0.3207], ["H", "2i", 0.1803, 0.6294, 0.6673], ["H", "2i", 0.2504, 0.7354, 0.4718], ["H", "2i", 0.2594, 0.4002, 0.0234], ["H", "2i", 0.3076, 0.0291, 0.2349], ["H", "2i", 0.3236, 0.5542, 0.3097], ["H", "2i", 0.3421, 0.2599, 0.3462], ["H", "2i", 0.3611, 0.1957, 0.9763], ["H", "2i", 0.426, 0.5123, 0.8532], ["H", "2i", 0.3967, 0.6492, 0.0482], ["H", "2i", 0.536, 0.3023, 0.8168], ["O", "2i", 0.0147, 0.5693, 0.8234], ["O", "2i", 0.0375, 0.6892, 0.0896], ["O", "2i", 0.3041, 0.8079, 0.7546], ["O", "2i", 0.3079, 0.9639, 0.9241], ["S", "2i", 0.0951, 0.3878, 0.8559], ["S", "2i", 0.2105, 0.9535, 0.8163], ["S", "2i", 0.2698, 0.0781, 0.5732]], "relaxed_in": "r²SCAN+rVV10", "starting_structure": "a measured one from the Crystallography Open Database"}, "values": {"refractive_index_at_long_wavelengths": 1.82, "electronic_permittivity": 3.3, "refractive_index_at_589_nm": 1.88, "refractive_index_at_589_nm_by_polarisation": {"at 24° from a": 1.63, "at 23° from c": 1.93, "at 25° from b": 2.06}, "birefringence_at_long_wavelengths": 0.351, "birefringence_at_589_nm": 0.431, "abbe_number": 15, "onset_of_direct_absorption_at_1_per_μm_eV": 3.47, "onset_above_band_gap_eV": 0.07, "onset_of_direct_absorption_at_10_per_μm_eV": 3.48, "direct_absorption_at_589_nm_per_μm": 0, "efficiency_of_an_ideal_solar_cell_0.5_μm_thick_by_direct_absorption_percent": 1.4}, "ground_state": {"method": "r²SCAN+rVV10", "program": "dft", "energy_above_hull_meV_per_atom": 204, "magnetic_order": "none"}, "notes_on_the_results": {"notes": ["Every transition is moved up by 0.64 eV, which makes the least direct gap 3.47 eV, as in HSE06. The band gap in HSE06 is 3.39 eV, and without phonons nothing is absorbed between the two.", "The transition across r²SCAN+rVV10's least direct gap, at a point near k = (0.21, 0.2, −0.29), is weak: its Kane energy 2|p|²/m is 0.50 eV, as a mean over polarisations. The first transition at that point whose mean Kane energy is 1 eV or more lies 0.90 eV higher. But absorption is strong just above that gap, so the transition across the least direct gap doesn't describe the edge.", "Some polarisation reaches 1 per μm at 3.47 eV, and each has done so by 4.03 eV. But they don't all reach it at once until 5.16 eV.", "Up to 10 eV, the mean ε₂, smoothed by 0.1 eV, has 5 peaks, of which the lowest in energy and the most prominent are 1.6 at 3.6 eV, 4.1 at 4.4 eV, 2.4 at 5.9 eV and 1.6 at 7.1 eV.", "The remaining notes are on the crystal's structure and ground state.", "Its volume ends 7% smaller than in the measured structure from which it began. The calculation leaves out thermal and zero-point expansion."]}, "run_times": {"this_property": ["HSE06 single point with band energies (66 atoms, 18 k-points, bands at 7 k-points): 1.7 min on 32 vCPUs (Intel Xeon).", "r²SCAN+rVV10 single point with independent-particle optics (66 atoms, 30 k-points, 262 bands, k·p interpolation between the k-points): 57 s on 16 vCPUs (Intel Xeon).", "r²SCAN+rVV10 single point with independent-particle optics (66 atoms, 30 k-points, 1 k-point for the optics, 92 empty bands): 53 s on 16 vCPUs (Intel Xeon).", "Together these used 83 vCPU-minutes."]}}